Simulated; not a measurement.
{"formula": "BaCu3Zn", "space_group": "P2_1/m", "property": "orbital make-up of the electronic states", "method": {"name": "r²SCAN, with Löwdin's projections of the states", "program": "our DFT code", "known_error": "In our tests on 61 crystals, our DFT code and VASP agreed within 0.05 eV on a centre and 1 point on a share nine times in ten, but another choice of orbitals often changes a share by 10 to 60% of itself, and typically moves a centre by 0.1 eV, or by 0.3 for an early metal's d and 0.7 for a metal's p."}, "notes": ["Our DFT code projects the states on free atoms' orbitals, made orthogonal by Löwdin's method, and our own script averages over energy, so counts and shares are approximate.", "A shell's centre is the mean energy of the middle 80% of its filled states, over all its element's atoms, and its marks are the means around their 10% and 90% points. Its count includes its share of the bonds, so a formally empty shell has one too.", "In our tests against measurement (in arXiv:1505.05245 and arXiv:2007.11150), r²SCAN put the d states of Zn and Cd 1.6 to 3.2 eV too high.", "Energies are from the Fermi level, and states are counted down to −12 eV, or −17 for Ba 5p and Zn 3d. A shell may have gaps between its marks, so its centre is a mean and needn't be a level. Weight in a distant band can pull a mark far out, and the centre too.", "Densities of states are of both spins, and are converged to about 5%, except beside narrow peaks and in dips. Those at the Fermi level are averaged over about 0.1 eV, so beside a steep edge they take in its tail.", "The empty d shell of Ba is projected on for the shares, and not for the counts.", "The d shell of Ba is wide enough to take in part of the neighbours' states, so its weight at the Fermi level can be too high.", "These states are calculated without spin–orbit coupling, which would split Ba 5p."], "caution": "Some of these results are doubtful; see the notes after them.", "structure": {"cell": {"a": 4.848, "b": 6.403, "c": 6.926, "beta": 92.77}, "sites": [["Ba", "2e", 0.2235, 0.25, 0.1554], ["Cu", "2e", 0.0176, 0.25, 0.6866], ["Cu", "4f", 0.2533, 0.5512, 0.5546], ["Zn", "2e", 0.5148, 0.25, 0.701]], "relaxed_in": "r²SCAN", "starting_structure": "a calculated one from the Alexandria database"}, "values": {"filled_shells": {"Ba 5p": {"electrons_per_atom": 6.0, "centre_eV": -13.97, "lower_mark_eV": -14.1, "upper_mark_eV": -13.9}, "Cu 3d": {"electrons_per_atom": 9.8, "centre_eV": -2.96, "lower_mark_eV": -4.0, "upper_mark_eV": -2.1}, "Zn 3d": {"electrons_per_atom": 10.0, "centre_eV": -7.35, "lower_mark_eV": -7.5, "upper_mark_eV": -7.1}}, "states_at_the_fermi_level_per_eV_per_atom": 0.49, "mean_states_per_eV_per_atom_in_ranges_from_the_fermi_level": {"−1.5 to 0 eV": 0.41, "−0.3 to 0 eV": 0.49, "0 to 0.3 eV": 0.43, "0 to 1.5 eV": 0.52}, "shares_at_the_fermi_level_percent": {"Ba 5d": 31, "Cu 3d": 10, "the rest": 58}, "states_at_the_fermi_level_per_eV_per_atom_of_its_element": {"Ba 5d": 0.75, "Cu 3d": 0.084, "Zn 3d": 0.009}}, "ground_state": {"method": "r²SCAN", "program": "our DFT code", "energy_above_hull_meV_per_atom": 45, "magnetic_order": "none"}, "notes_on_the_results": {"notes": ["Within 1.5 eV of the Fermi level the density of states, per eV and atom and averaged over about 0.1 eV, is highest (0.73) at +1.15 eV. Within 1.5 eV of the Fermi level it is lowest (0.28) at −0.60 eV.", "The rest of the states lies in shells that aren't named, such as most elements' outer s, or in no orbital, as between the atoms. At the Fermi level it is so large that the named shells are a poor description. Most metals' empty p shells aren't projected on, so their neighbours' counts and shares take in part of that weight."]}, "run_times": {"this_property": ["Our DFT code, r²SCAN single point with density of states, 2 runs (10 atoms, 240 k-points, 1,400-point k-mesh for the density of states): 69 to 92 s each on 16 vCPUs (Intel Xeon).", "Of these, the runs added for the analysis of the shells (methods run: r²SCAN) used 25 vCPU-minutes.", "Of these, the runs added for the analysis of the Fermi level (methods run: r²SCAN) used 18 vCPU-minutes.", "A calculation may also rest on runs that weren't added for it."]}}